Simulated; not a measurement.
{"formula": "Fr2PtPo2", "space_group": "Immm", "property": "band gap", "method": {"name": "HSE06, without phonons or spin–orbit coupling, but for the values that name the coupling", "program": "dft", "known_error": "In our tests on nine compounds of Pd, Pt or Ir without moments, none an oxide, fluoride or chloride, HSE06 missed the measured gap by 0.3 eV on average, either way."}, "notes": ["HSE06's band edges were sought on its k-mesh, at points where the ground state's bands lie at or near their edges, and where its own levels pointed to a narrower gap. So a place that symmetry doesn't fix is usually taken from those bands, and is only rough.", "The change that spin–orbit coupling makes to the gap is from HSE06 made self-consistent with it.", "Coordinates of k are in the reciprocal axes of the conventional cell.", "The remaining notes are on the crystal's structure and ground state.", "Nearly all the compounds of Fr and Po from which the hull is built are copies of like elements' compounds, so a missing competing phase is likelier than usual."], "structure": {"cell": {"a": 4.145, "b": 8.559, "c": 11.65}, "sites": [["Fr", "4i", 0, 0, 0.2956], ["Pt", "2b", 0, 0.5, 0.5], ["Po", "4g", 0, 0.2109, 0]], "relaxed_in": "r²SCAN+rVV10", "starting_structure": "a guess, made by putting other elements into another crystal's structure, with its cell estimated from like compounds, by learned potentials and a fit to DFT's volumes"}, "values": {"band_gap_eV": 1.25, "gap_type": "indirect", "valence_top_at": "Γ", "conduction_bottom_at": "near k = (0.26, 0.49, 0)", "least_direct_gap_eV": 1.7, "least_direct_gap_at": "Γ", "band_gap_with_spin_orbit_eV": 0.65, "least_direct_gap_with_spin_orbit_eV": 1.08}, "ground_state": {"method": "r²SCAN+rVV10", "program": "dft", "energy_above_hull_meV_per_atom": 0, "band_gap_eV": 0.73, "band_gap_with_spin_orbit_eV": 0.48, "magnetic_order": "none"}, "run_times": {"this_property": ["HSE06 single point with band energies (5 atoms, 135 k-points, bands at 8 k-points): 37 s on 32 vCPUs (Intel Xeon).", "HSE06 single point with band energies (5 atoms, 24 k-points, bands at 2 k-points): 20 s on 16 vCPUs (Intel Xeon).", "HSE06+SOC single point with band energies (5 atoms, 24 k-points, bands at 2 k-points): 5.0 min on 32 vCPUs (Intel Xeon).", "Together these used 3.1 vCPU-hours."]}}